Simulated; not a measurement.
{"formula": "BaTiSe3", "space_group": "P6_3/mmc", "property": "Raman spectrum", "method": {"name": "harmonic modes at Γ, from force constants by displacements in r²SCAN+rVV10", "program": "The DFT code, with our own scripts for the modes and their symmetries", "known_error": "In our tests on 8 metals, half of 23 measured Raman lines were met within 2.1%, but three were 13 to 15% off; none of those crystals had an imaginary mode at Γ."}, "notes": ["The lines' areas aren't calculated.", "The k-points can move a metal's low modes far: in our tests a denser mesh raised one by half in one metal, and made a large imaginary one real in another."], "caution": "Some of these results are doubtful; see the notes after them.", "structure": {"cell": {"a": 7.028, "c": 6.008}, "sites": [["Ba", "2c", "1/3", "2/3", 0.25], ["Ti", "2a", 0, 0, 0], ["Se", "6h", 0.8306, 0.6612, 0.25]], "relaxed_in": "r²SCAN+rVV10", "starting_structure": "a calculated one from the Materials Project"}, "values": {"lines_allowed_by_symmetry": 5, "strongest_line_cm-1": null, "strongest_line_percent_of_area": null, "strongest_line_efficiency_1e-9_per_cm_per_sr": null, "total_efficiency_1e-9_per_cm_per_sr": null, "lines": [{"frequency_cm-1": 55, "symmetry": "E2g", "kinetic_energy_and_motion": "Ba 89%"}, {"frequency_cm-1": 106, "symmetry": "E2g", "kinetic_energy_and_motion": "Se 89%"}, {"frequency_cm-1": 122, "symmetry": "E1g", "kinetic_energy_and_motion": "Se 100%"}, {"frequency_cm-1": 168, "symmetry": "E2g", "kinetic_energy_and_motion": "Se 100%"}, {"frequency_cm-1": 220, "symmetry": "A1g", "kinetic_energy_and_motion": "Se 100%"}], "optical_modes_by_where_symmetry_allows_them": {"Raman": "A1g + E1g + 3E2g", "infrared": "2A2u + 3E1u", "neither Raman nor infrared": "A2g + 2B1g + B1u + 2B2u + 2E2u"}}, "ground_state": {"method": "r²SCAN+rVV10", "program": "dft", "energy_above_hull_meV_per_atom": 5, "magnetic_order": "none"}, "notes_on_the_results": {"notes": ["In r²SCAN+rVV10 the crystal has no gap, so any laser would be in resonance.", "An imaginary frequency means that in r²SCAN+rVV10 the crystal would distort along that vibration. Moving the atoms along the vibration at 110i cm⁻¹ would lower the space group to P6_3mc.", "An imaginary mode, A2u at 110i cm⁻¹, isn't Raman-active, and so isn't among the lines.", "Its harmonic spectrum, by frozen waves, has a mode of 103i cm⁻¹ at Γ, so the crystal may distort at 0 K, and all of this is for the undistorted structure."]}, "run_times": {"this_property": ["r²SCAN+rVV10 finite-difference Γ-point phonons with their ground state (10 atoms, 392 k-points): 2.6 min on 16 vCPUs (AMD EPYC)."]}}